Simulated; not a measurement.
{"material": "amorphous Hf₄₇Zr₄₀Ti₁₃ oxide", "family": "amorphous high-κ oxides", "design": {"base": "Hf", "second": "Ti", "second_percent": 13, "third": "Zr", "third_percent": 40, "fourth": null, "fourth_percent": 0, "nitrogen": 0}, "nominal_atomic_percent": {"Hf": 15.67, "O": 66.67, "Ti": 4.33, "Zr": 13.33}, "method": "One cell of this glass, which learned potentials quenched from the melt and DFT then relaxed. One cell's values scatter about the glass's. Springs kept the hot anions from pairing. So fast a quench leaves more disorder than a real glass has, and the composition may really crystallise or unmix. VASP then calculated the cells in r²SCAN+rVV10 at one k-point, without spin. A learned potential proposes how the ions follow a strain or a field, and directions in which it slides are pinned. That can leave one cell's modulus a fifth too high. The moduli are Voigt's averages, an upper bound. Neighbours are counted within 1.32 times the cation's usual distance to its three nearest anions, and their means are over the cations. The mean bond length averages each kind of bond's median. The formation energy is from the elements' crystals and molecules, with no correction. The electrons' responses are plain r²SCAN's. The spectrum is of independent electrons on a finer mesh, with the empty bands raised by HSE06's shift. Tauc's line is fitted where α is 30,000 to 200,000 per cm, and no gap is given where it ends well below the cells' lowest transitions. The index is at 633 nm, from ε∞ in a finite field, with that spectrum's dispersion.", "check_against_measurements": {"summary": "Against measurements on dense films and bulk glasses of oxides and oxynitrides, this method's mean error, and its root-mean-square error in a change, were: density 1% low and 5% (45 cases); Young's modulus 18% low and 21% (29 cases); index 1% high and 3% (34 cases); dielectric constant κ 3% low and 37% (76 cases); Tauc gap 13% low and 23% (31 cases, and 1 with no value). Over amorphous materials of all sorts, they were 1% high and 2% for 50 bond lengths, and 1% high and 13% for 53 coordination numbers. No formation energy or thermal conductivity was compared.", "properties": {"density": {"bar": "met", "least_change_taken_as_resolved": "12%"}, "Young's modulus": {"bar": "missed, with an error in a change of 21% (23% among films), against a bar of 11% and 64% for predicting no change", "least_change_taken_as_resolved": "26%"}, "refractive index": {"bar": "missed, with an error in a change of 4.1% among films, against a bar of 3.5% and 19% for predicting no change", "least_change_taken_as_resolved": "7%"}, "dielectric constant κ": {"bar": "missed, with an error in a change of 37% (45% among films), against a bar of 15% and 90% for predicting no change", "least_change_taken_as_resolved": "57%"}, "Tauc gap": {"bar": "missed, with an error in a change of 23%, against a bar of 9% and 39% for predicting no change", "least_change_taken_as_resolved": "26%"}, "mean bond length": {"bar": "missed, with an error in a change of 2.7% among films, against a bar of 2% and 22% for predicting no change", "least_change_taken_as_resolved": "4%"}, "mean coordination number": {"bar": "missed, with an error in a change of 13% (15% among films), against a bar of 10% and 69% for predicting no change", "least_change_taken_as_resolved": "17%"}}}, "known_limit": "In the comparison with measurements, five of nine films with much La or Zr had a calculated κ of 1.6 to 1.8 times the measured one, though two of LaLuO₃ had a third too little. So a rise in κ that comes from adding either may not be real.", "atoms_in_the_cell": {"Hf": 15, "O": 66, "Ti": 5, "Zr": 13}, "density_g_per_cm3": 7.588, "youngs_modulus_gpa": 172.347, "mean_coordination": 6.758, "mean_bond_length_angstrom": 2.117, "formation_energy_ev_per_atom": -3.659, "static_dielectric_constant": 25.231, "refractive_index": 2.251, "tauc_gap_ev": 4.139, "bulk_modulus_gpa": 146.201, "shear_modulus_gpa": 66.108, "electronic_dielectric_constant": 4.883, "hse06_gap_between_levels_at_gamma_ev": 4.272, "failures": [], "structure_from_the_learned_potential": {"cubic_cell_side_angstrom": 10.439, "positions_angstrom": {"Hf": [[1.229, 4.533, 7.6], [7.098, 1.613, 6.677], [9.328, 1.882, 3.394], [5.907, 6.664, 4.554], [8.796, 3.623, 9.184], [3.391, 1.317, 8.194], [3.443, 8.339, 10.169], [8.457, 4.457, 5.875], [10.425, 1.785, 6.562], [0.307, 9.419, 8.143], [0.744, 9.959, 0.872], [6.772, 10.296, 3.081], [0.596, 6.106, 4.219], [4.255, 3.993, 6.558], [8.23, 8.5, 10.077]], "O": [[4.205, 2.292, 9.928], [6.999, 10.064, 6.423], [9.012, 8.207, 8.059], [6.492, 3.49, 5.984], [1.546, 8.752, 9.646], [9.996, 8.052, 0.726], [7.946, 9.682, 1.397], [8.197, 3.825, 3.644], [9.794, 10.103, 6.401], [3.959, 9.762, 6.859], [3.647, 1.936, 6.095], [2.167, 5.015, 3.547], [4.891, 8.043, 1.126], [2.607, 9.815, 4.368], [7.846, 4.988, 7.884], [5.165, 4.39, 8.478], [8.558, 1.827, 8.012], [6.497, 7.658, 9.416], [2.343, 7.101, 1.267], [5.292, 3.061, 1.731], [0.612, 1.153, 4.625], [1.941, 7.513, 4.36], [4.123, 7.54, 8.377], [9.324, 5.707, 10.216], [4.305, 5.288, 0.56], [9.692, 6.23, 2.73], [8.722, 10.25, 3.857], [9.108, 3.414, 0.847], [4.899, 9.699, 3.309], [6.742, 5.077, 0.248], [9.776, 10.144, 9.77], [10.323, 5.475, 5.881], [7.111, 8.293, 3.95], [2.827, 3.331, 8.003], [1.896, 1.221, 0.179], [6.444, 7.818, 6.895], [3.473, 1.496, 3.351], [7.535, 1.675, 2.338], [7.746, 6.249, 5.402], [5.655, 0.49, 1.175], [0.403, 3.38, 9.366], [9.807, 3.683, 7.292], [1.383, 0.753, 7.735], [8.755, 2.231, 5.424], [7.11, 10.153, 9.428], [0.385, 3.239, 3.06], [4.412, 7.971, 4.963], [2.673, 3.23, 1.736], [4.367, 6.441, 2.911], [6.499, 5.402, 2.905], [6.106, 1.28, 4.522], [1.187, 6.168, 8.813], [6.991, 2.585, 9.967], [1.43, 8.468, 6.682], [2.837, 9.713, 1.433], [4.345, 3.833, 4.457], [0.45, 9.148, 2.751], [1.168, 4.995, 0.949], [5.462, 1.233, 7.762], [1.328, 3.213, 5.867], [4.091, 10.075, 9.423], [7.608, 7.16, 1.396], [9.748, 7.899, 4.717], [2.713, 5.502, 6.507], [10.273, 1.136, 1.697], [5.178, 5.823, 6.282]], "Ti": [[5.689, 6.411, 1.371], [2.831, 5.271, 1.798], [7.177, 0.949, 0.416], [5.376, 3.675, 10.32], [0.52, 6.473, 0.007]], "Zr": [[6.081, 3.204, 3.563], [0.698, 9.486, 4.8], [8.235, 8.45, 6.09], [8.984, 8.254, 2.722], [5.667, 9.426, 8.067], [2.216, 2.934, 4.034], [8.332, 5.081, 1.717], [4.226, 0.277, 5.041], [3.189, 7.524, 6.484], [0.77, 2.87, 0.877], [3.703, 1.33, 1.29], [6.203, 6.119, 8.131], [3.377, 8.33, 2.978]]}}, "structure_relaxed_by_dft": {"cubic_cell_side_angstrom": 10.412, "positions_angstrom": {"Hf": [[1.222, 4.52, 7.588], [7.066, 1.61, 6.65], [9.32, 1.883, 3.39], [5.883, 6.66, 4.543], [8.762, 3.634, 9.165], [3.354, 1.3, 8.19], [3.436, 8.301, 10.137], [8.428, 4.456, 5.872], [10.382, 1.782, 6.567], [0.295, 9.38, 8.119], [0.753, 9.937, 0.859], [6.761, 10.263, 3.072], [0.591, 6.089, 4.226], [4.236, 3.974, 6.542], [8.209, 8.49, 10.046]], "O": [[4.198, 2.28, 9.906], [6.974, 10.038, 6.404], [8.984, 8.168, 8.041], [6.463, 3.487, 5.953], [1.554, 8.759, 9.614], [9.976, 8.026, 0.709], [7.94, 9.648, 1.401], [8.189, 3.821, 3.639], [9.752, 10.083, 6.389], [3.928, 9.724, 6.86], [3.614, 1.922, 6.072], [2.154, 5.0, 3.535], [4.885, 8.01, 1.118], [2.594, 9.796, 4.369], [7.794, 4.973, 7.864], [5.139, 4.372, 8.452], [8.533, 1.819, 7.984], [6.475, 7.671, 9.379], [2.341, 7.082, 1.258], [5.29, 3.063, 1.725], [0.618, 1.163, 4.616], [1.95, 7.482, 4.365], [4.112, 7.492, 8.363], [9.298, 5.666, 10.179], [4.295, 5.281, 0.552], [9.699, 6.207, 2.7], [8.725, 10.211, 3.858], [9.074, 3.376, 0.844], [4.884, 9.681, 3.283], [6.734, 5.056, 0.238], [9.734, 10.115, 9.747], [10.296, 5.47, 5.895], [7.097, 8.273, 3.92], [2.819, 3.313, 7.989], [1.901, 1.218, 0.151], [6.418, 7.796, 6.857], [3.484, 1.489, 3.345], [7.522, 1.671, 2.352], [7.731, 6.243, 5.38], [5.666, 0.491, 1.175], [0.406, 3.377, 9.338], [9.767, 3.683, 7.288], [1.362, 0.747, 7.725], [8.731, 2.228, 5.41], [7.099, 10.152, 9.403], [0.385, 3.244, 3.046], [4.407, 7.976, 4.947], [2.684, 3.22, 1.736], [4.368, 6.431, 2.918], [6.494, 5.386, 2.901], [6.1, 1.269, 4.525], [1.197, 6.182, 8.791], [6.966, 2.578, 9.925], [1.41, 8.45, 6.661], [2.834, 9.688, 1.425], [4.316, 3.825, 4.442], [0.469, 9.113, 2.731], [1.173, 4.973, 0.941], [5.427, 1.237, 7.732], [1.309, 3.214, 5.866], [4.092, 10.049, 9.418], [7.593, 7.13, 1.379], [9.733, 7.859, 4.699], [2.704, 5.484, 6.494], [10.256, 1.13, 1.692], [5.153, 5.81, 6.256]], "Ti": [[5.693, 6.394, 1.371], [2.825, 5.244, 1.801], [7.185, 0.969, 0.409], [5.344, 3.679, 10.278], [0.514, 6.449, 0.007]], "Zr": [[6.06, 3.195, 3.562], [0.681, 9.475, 4.78], [8.212, 8.423, 6.068], [8.975, 8.226, 2.7], [5.656, 9.412, 8.049], [2.213, 2.914, 4.038], [8.32, 5.051, 1.727], [4.223, 0.263, 5.038], [3.169, 7.508, 6.457], [0.776, 2.857, 0.869], [3.714, 1.307, 1.289], [6.153, 6.121, 8.111], [3.358, 8.316, 2.97]]}}, "run_times": ["melt and quench on the learned potential PET-MAD-S 1.6 (with VASP's single points, to correct its pressure), 6 runs (99 to 102 atoms): 4,411 to 9,282 s each on 4 vCPUs (AMD EPYC, Intel Xeon).", "r²SCAN+rVV10 relaxation in VASP, 6 runs (99 to 102 atoms): 342 to 753 s each on 16 vCPUs (AMD EPYC).", "r²SCAN response to a field in VASP, 4 runs (99 to 102 atoms): 1,012 to 1,891 s each on 16 vCPUs (AMD EPYC, Intel Xeon).", "r²SCAN+rVV10 force constants in VASP, 4 runs (99 to 102 atoms): 880 to 944 s each on 16 vCPUs (AMD EPYC).", "r²SCAN+rVV10 elastic constants in VASP, 6 runs (99 to 102 atoms): 986 to 2,617 s each on 16 vCPUs (AMD EPYC).", "HSE06 levels in VASP, 4 runs (99 to 102 atoms): 157 to 264 s each on 16 vCPUs (AMD EPYC, Intel Xeon).", "r²SCAN optical spectrum in VASP, 4 runs (99 to 102 atoms): 582 to 1,107 s each on 16 vCPUs (AMD EPYC, Intel Xeon)."]}